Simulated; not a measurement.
{"material": "amorphous SiO₂/largely crystalline HfO₂ with an oxide layer of 50% Nb and 50% Sn", "family": "dipole layers between amorphous silica and largely crystalline hafnia", "design": {"dopant": "Sn", "codopant": "Nb", "share": 50}, "added_cations_1e14_per_cm2": {"Nb": 3.63, "Sn": 3.63}, "method": "Learned potentials made this structure. NEP89 quenched the two films, and PET-MAD relaxed them, and then, with every mass set to 25 u, melted the middle of the stack at 5000 K, held it at 3200 K for 4.5 ps, cooled it to 1400 K in 9 ps and then to 100 K, and relaxed it. r²SCAN at 500 eV (PAW, Γ point, dipole correction) then relaxed it for up to 12 steps, towards 0.12 eV/Å. Atoms tagged 0 stayed where the potentials put them, and those tagged 2 moved as one body. The undoped stacks' and crystalline oxides' values were calculated beforehand in the DFT code, with the same PAW files. A threshold shift is the vacuum step of a blank, which is the same stack with a layer of HfO₂, less this stack's.", "check_against_measurements": "This method missed its check: for six elements, differences between mean shifts were 0.32 V off, where 0.25 was allowed and predicting no change gives 0.44. That supports a large change's direction, and not its size. The other quantities are unchecked. No measured shift was compared for Nb. No measured shift was compared for Sn.", "limits": "There is no silicon channel, gate metal or fixed charge, and the layer was put at the interface by hand. The potentials have no explicit long-range electrostatics. PET-MAD's energies favour large dipoles more than r²SCAN's do, so it probably exaggerates differences between layers. The slab's free faces can set its gap. The melt's height is fixed by an assumed volume for each oxide, which the added thickness mostly repeats.", "note": "This is one small glass. Its step scatters from glass to glass by 0.6 to 1.2 V, depending on the layer, so only the mean of many is a prediction. A state's shares are as the DFT code divides it among the atoms, and another division would give other shares.", "zero_of_the_shifts": "The blank only adds HfO₂ to HfO₂, which should shift nothing, yet its vacuum step lies 0.26 ± 0.05 V from that of the stack with no layer, for an unknown cause. So the zero of these shifts is unsure by about that much, and those from the blank were mostly more negative than the measured ones. This layer's mean shift is negative from the blank and positive from the stack with no layer, so the calculation doesn't show which way it moves a threshold.", "threshold_shift_of_all_cells_V": {"mean": -0.095, "standard_error": 0.073, "cells": 119, "mean_from_the_stack_with_no_layer": 0.182}, "r2SCAN": {"vacuum_step_hafnia_less_silica_eV": -1.298, "slab_gap_eV": 3.185, "highest_filled_state_shares": {"O": 0.96, "Si": 0.0, "Hf": 0.04, "Nb": 0.0, "Sn": 0.0}, "lowest_empty_state_shares": {"O": 0.51, "Si": 0.04, "Hf": 0.02, "Nb": 0.14, "Sn": 0.3}, "threshold_shift_V": -0.532, "largest_force_left_eV_per_angstrom": 0.048, "dopants": {"Nb": {"effective_coordination_number": 4.43, "oxygen_bond_angstrom": 1.902, "share_of_its_oxygens_on_Si": 0.11, "share_of_its_oxygens_on_Hf": 0.68}, "Sn": {"effective_coordination_number": 4.85, "oxygen_bond_angstrom": 2.024, "share_of_its_oxygens_on_Si": 0.35, "share_of_its_oxygens_on_Hf": 0.4}}, "Si_O_Si_bridges": 44, "oxygens_on_one_Si": 8, "O_O_bonds": 0}, "structure_from_the_learned_potentials": {"cell_angstrom": [10.5, 10.5, 29.0], "elements": "O O Si O O Si O O O O Si Si O Si O O Si Si Si O Si O O O Si Si O O O O Si Si O O O O Si O O O O O Si O Si Si O Si O O O O Si O O O O O O O O Si O Si Si Si O O Si O O O O O Hf O O O O O O Hf Hf Hf Hf O Hf Hf O O O O O O O Hf O Hf O O O O O O Hf O Hf Hf O O Hf O Hf O O O O O Hf Hf Hf O O Hf O O O Hf O O O Hf Hf O O Hf O O O O Hf Hf O O O O Nb O O O O O Sn Nb Sn Nb O O Sn O O O O O O O Nb O O Sn", "tags": "10011100110111100111001010010100011010000001010000110001011001111111010121122121211112211111222221211221122211222122111111112222111221221211222211111111111111111111111111", "positions_angstrom": [[2.566, 8.053, 10.238], [4.109, 6.675, 7.208], [1.584, 4.051, 7.731], [9.018, 9.499, 12.041], [6.99, 5.671, 11.22], [1.332, 3.715, 10.91], [2.352, 7.379, 5.455], [8.678, 5.124, 7.348], [2.661, 2.983, 11.508], [8.669, 3.489, 9.441], [1.629, 8.667, 6.175], [6.647, 2.824, 13.045], [0.23, 9.007, 10.163], [1.618, 9.02, 9.34], [3.298, 1.97, 17.784], [1.655, 8.47, 7.802], [7.398, 9.168, 8.264], [4.117, 8.294, 10.592], [7.928, 10.216, 11.13], [5.342, 2.982, 16.146], [3.836, 0.393, 6.033], [2.869, 3.189, 7.263], [4.377, 8.606, 12.156], [0.127, 3.354, 7.567], [0.32, 5.951, 12.904], [7.943, 5.652, 5.984], [7.91, 9.407, 5.164], [4.304, 1.715, 9.976], [6.96, 10.434, 7.344], [4.59, 9.606, 9.742], [5.672, 6.67, 7.628], [6.789, 10.482, 5.723], [5.194, 10.15, 5.483], [2.198, 0.048, 9.397], [6.55, 10.12, 11.959], [5.534, 3.272, 6.389], [10.44, 8.785, 11.764], [0.074, 8.82, 5.687], [6.182, 8.06, 8.323], [6.534, 6.389, 6.296], [7.602, 4.289, 5.112], [2.514, 9.981, 5.781], [3.943, 3.288, 6.034], [8.041, 3.409, 15.844], [9.007, 8.393, 5.89], [5.776, 9.032, 12.876], [3.984, 0.674, 7.638], [2.973, 6.073, 6.202], [8.116, 2.613, 7.015], [3.692, 1.853, 5.279], [0.004, 2.764, 11.09], [1.656, 4.173, 9.378], [9.042, 3.619, 7.863], [3.614, 4.779, 5.38], [7.008, 1.477, 5.079], [4.859, 6.913, 10.328], [8.846, 6.849, 5.337], [1.034, 4.994, 11.827], [6.888, 1.668, 14.109], [8.65, 8.45, 7.488], [5.913, 5.393, 8.596], [3.778, 0.412, 9.201], [8.41, 1.167, 10.663], [8.897, 2.684, 10.836], [4.228, 2.874, 11.098], [5.709, 5.548, 10.226], [9.425, 5.291, 13.553], [4.747, 4.303, 10.581], [7.038, 2.917, 5.849], [7.768, 9.416, 9.764], [1.665, 5.462, 6.953], [0.225, 9.61, 16.638], [0.55, 6.155, 23.915], [9.376, 4.652, 18.039], [2.835, 4.502, 19.865], [8.19, 7.896, 21.906], [5.47, 0.901, 22.101], [9.234, 0.752, 18.227], [8.234, 2.644, 23.86], [3.73, 9.602, 20.353], [0.545, 2.655, 23.92], [5.936, 9.626, 17.854], [2.951, 7.845, 19.778], [0.301, 6.389, 18.485], [5.4, 6.21, 18.438], [0.543, 9.658, 23.921], [6.942, 4.396, 23.488], [8.03, 7.865, 19.76], [9.505, 9.534, 20.244], [5.093, 0.71, 19.014], [6.663, 7.743, 13.292], [6.855, 7.665, 17.849], [8.19, 4.394, 21.902], [8.234, 9.641, 23.866], [5.469, 4.401, 22.098], [1.692, 7.906, 23.492], [0.22, 0.903, 22.104], [3.207, 0.931, 19.699], [2.94, 7.912, 21.905], [3.984, 2.734, 20.281], [10.248, 7.2, 12.039], [8.19, 0.893, 21.908], [5.469, 7.904, 22.1], [6.884, 6.095, 19.879], [5.294, 2.58, 18.197], [0.218, 7.906, 22.105], [4.354, 2.651, 22.387], [6.941, 7.896, 23.491], [7.042, 9.657, 19.596], [4.12, 4.434, 18.267], [1.69, 0.906, 23.495], [8.239, 6.14, 23.861], [9.605, 2.65, 22.389], [6.675, 4.615, 17.744], [5.793, 2.649, 23.915], [2.986, 9.657, 23.865], [3.082, 4.189, 15.336], [1.428, 3.644, 18.866], [8.146, 4.384, 19.714], [8.464, 7.83, 16.195], [2.244, 3.482, 17.017], [4.305, 10.157, 16.746], [10.05, 6.414, 16.377], [7.97, 1.106, 19.723], [2.941, 4.404, 21.902], [2.991, 6.156, 23.856], [2.988, 2.659, 23.864], [9.607, 6.15, 22.389], [3.093, 7.992, 15.298], [9.335, 7.97, 18.187], [4.205, 6.178, 20.21], [9.603, 9.653, 22.392], [6.939, 0.896, 23.492], [4.395, 7.986, 18.344], [5.797, 6.149, 23.912], [4.358, 6.152, 22.383], [9.439, 6.171, 20.171], [0.219, 4.4, 22.104], [1.661, 6.149, 20.0], [1.398, 0.372, 19.109], [1.695, 4.403, 23.49], [4.353, 9.653, 22.39], [5.792, 9.649, 23.918], [2.94, 0.91, 21.908], [0.953, 9.459, 12.826], [6.833, 1.258, 17.508], [0.013, 9.856, 18.46], [4.955, 5.98, 16.219], [1.311, 8.211, 18.689], [6.79, 2.816, 19.663], [7.661, 6.073, 15.354], [9.226, 2.68, 20.286], [7.563, 5.986, 13.127], [3.592, 9.74, 15.156], [0.187, 9.973, 14.619], [9.496, 4.588, 16.11], [9.335, 8.498, 14.625], [2.081, 0.254, 14.899], [7.853, 1.147, 15.772], [7.354, 9.642, 16.275], [5.192, 9.837, 14.156], [9.563, 1.055, 14.852], [0.43, 3.489, 16.02], [1.326, 6.295, 14.086], [6.432, 4.343, 13.798], [1.916, 5.687, 17.27], [6.164, 4.569, 15.863], [5.251, 2.484, 12.295], [7.919, 3.185, 12.057], [2.729, 6.086, 15.472]]}, "structure_after_r2SCAN": {"cell_angstrom": [10.5, 10.5, 29.0], "elements": "O O Si O O Si O O O O Si Si O Si O O Si Si Si O Si O O O Si Si O O O O Si Si O O O O Si O O O O O Si O Si Si O Si O O O O Si O O O O O O O O Si O Si Si Si O O Si O O O O O Hf O O O O O O Hf Hf Hf Hf O Hf Hf O O O O O O O Hf O Hf O O O O O O Hf O Hf Hf O O Hf O Hf O O O O O Hf Hf Hf O O Hf O O O Hf O O O Hf Hf O O Hf O O O O Hf Hf O O O O Nb O O O O O Sn Nb Sn Nb O O Sn O O O O O O O Nb O O Sn", "tags": "10011100110111100111001010010100011010000001010000110001011001111111010121122121211112211111222221211221122211222122111111112222111221221211222211111111111111111111111111", "positions_angstrom": [[2.499, 8.125, 10.284], [4.109, 6.675, 7.208], [1.584, 4.051, 7.731], [9.01, 9.739, 12.007], [6.99, 5.83, 11.13], [1.309, 3.821, 10.909], [2.352, 7.379, 5.455], [8.678, 5.124, 7.348], [2.63, 3.119, 11.553], [8.681, 3.602, 9.436], [1.629, 8.667, 6.175], [6.614, 2.981, 13.023], [0.16, 9.071, 10.086], [1.578, 9.06, 9.322], [3.216, 2.449, 17.575], [1.655, 8.47, 7.802], [7.398, 9.168, 8.264], [4.072, 8.316, 10.57], [7.909, 10.365, 11.044], [5.292, 3.364, 15.993], [3.836, 0.393, 6.033], [2.869, 3.189, 7.263], [4.436, 8.629, 12.114], [0.127, 3.354, 7.567], [0.306, 6.148, 12.789], [7.943, 5.652, 5.984], [7.91, 9.407, 5.164], [4.213, 1.746, 10.017], [6.96, 10.434, 7.344], [4.539, 9.624, 9.715], [5.672, 6.67, 7.628], [6.789, 10.482, 5.723], [5.194, 10.15, 5.483], [2.155, 0.088, 9.366], [6.506, 10.317, 11.823], [5.534, 3.272, 6.389], [10.377, 8.943, 11.696], [0.074, 8.82, 5.687], [6.182, 8.06, 8.323], [6.534, 6.389, 6.296], [7.602, 4.289, 5.112], [2.514, 9.981, 5.781], [3.943, 3.288, 6.034], [8.026, 3.775, 15.746], [9.007, 8.393, 5.89], [5.816, 9.197, 12.766], [3.984, 0.674, 7.638], [2.973, 6.073, 6.202], [8.116, 2.613, 7.015], [3.692, 1.853, 5.279], [-0.02, 2.876, 11.132], [1.663, 4.193, 9.367], [9.042, 3.619, 7.863], [3.614, 4.779, 5.38], [7.008, 1.477, 5.079], [4.743, 6.905, 10.267], [8.846, 6.849, 5.337], [0.978, 5.184, 11.699], [6.89, 1.909, 14.148], [8.65, 8.45, 7.488], [5.913, 5.393, 8.596], [3.736, 0.446, 9.2], [8.391, 1.292, 10.522], [8.885, 2.789, 10.817], [4.187, 2.926, 11.127], [5.675, 5.59, 10.202], [9.453, 5.444, 13.5], [4.777, 4.322, 10.595], [7.038, 2.917, 5.849], [7.786, 9.443, 9.754], [1.665, 5.462, 6.953], [0.656, 10.291, 16.39], [0.502, 6.672, 23.637], [9.334, 5.142, 17.811], [2.793, 5.016, 19.593], [8.142, 8.414, 21.628], [5.421, 1.418, 21.823], [9.208, 1.196, 17.734], [8.186, 3.162, 23.582], [3.64, 10.104, 20.084], [0.496, 3.173, 23.642], [5.863, 10.109, 17.623], [2.911, 8.347, 19.508], [0.259, 6.84, 18.214], [5.377, 6.69, 18.197], [0.494, 10.175, 23.643], [6.894, 4.913, 23.21], [8.015, 8.37, 19.472], [9.425, 10.15, 19.926], [4.996, 1.16, 18.789], [6.815, 7.986, 13.169], [6.835, 8.11, 17.615], [8.142, 4.911, 21.624], [8.186, 10.159, 23.588], [5.421, 4.918, 21.82], [1.644, 8.424, 23.214], [0.171, 1.42, 21.826], [3.124, 1.44, 19.463], [2.892, 8.43, 21.627], [3.955, 3.242, 20.006], [10.065, 7.367, 11.997], [8.142, 1.41, 21.63], [5.421, 8.421, 21.822], [6.855, 6.596, 19.64], [5.261, 3.018, 18.039], [0.169, 8.423, 21.827], [4.306, 3.169, 22.109], [6.892, 8.414, 23.212], [6.982, 10.135, 19.344], [4.08, 4.916, 18.007], [1.642, 1.423, 23.217], [8.191, 6.658, 23.583], [9.557, 3.168, 22.111], [6.64, 5.054, 17.559], [5.745, 3.166, 23.637], [2.937, 10.175, 23.587], [3.158, 4.682, 15.088], [1.378, 4.21, 18.567], [8.085, 4.852, 19.441], [8.356, 8.221, 15.964], [2.258, 3.977, 16.756], [4.265, 10.718, 16.489], [9.983, 6.827, 16.134], [8.025, 1.546, 19.4], [2.893, 4.921, 21.624], [2.942, 6.673, 23.578], [2.94, 3.176, 23.585], [9.559, 6.667, 22.11], [2.972, 8.499, 15.127], [9.329, 8.519, 17.854], [4.164, 6.682, 19.936], [9.555, 10.17, 22.114], [6.891, 1.413, 23.214], [4.375, 8.483, 18.084], [5.749, 6.667, 23.634], [4.309, 6.67, 22.105], [9.411, 6.719, 19.89], [0.171, 4.918, 21.826], [1.627, 6.658, 19.73], [1.277, 0.915, 18.988], [1.647, 4.921, 23.212], [4.305, 10.17, 22.112], [5.744, 10.166, 23.64], [2.892, 1.427, 21.63], [0.961, 9.611, 12.677], [6.821, 1.691, 17.405], [0.075, 10.349, 18.129], [4.979, 6.455, 15.984], [1.251, 8.708, 18.463], [6.774, 3.261, 19.468], [7.653, 6.366, 15.125], [9.22, 3.156, 19.976], [7.596, 6.168, 12.989], [3.596, 10.206, 14.908], [0.302, 10.467, 14.385], [9.472, 4.997, 15.849], [9.439, 9.033, 14.647], [2.207, 0.791, 14.37], [8.023, 1.532, 15.755], [7.339, 10.08, 16.118], [5.256, 10.005, 14.04], [9.623, 1.505, 14.615], [0.443, 3.948, 15.786], [1.352, 6.631, 13.868], [6.411, 4.562, 13.652], [1.915, 6.21, 17.01], [6.107, 4.936, 15.69], [5.206, 2.549, 12.333], [7.876, 3.286, 12.003], [2.778, 6.571, 15.244]]}, "run_times": ["melt and quench of 2 cells with the learned potential PET-MAD, 64 runs (170 atoms): 2,131 to 8,545 s each on 4 vCPUs (AMD EPYC, Intel Xeon).", "r²SCAN relaxation, 128 runs (170 atoms): 104 to 881 s each on 16 vCPUs (AMD EPYC, Intel Xeon).", "HSE06 single point, 3 runs (170 atoms): 659 to 1,040 s each on 16 vCPUs (AMD EPYC, Intel Xeon)."]}